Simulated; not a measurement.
{"material": "amorphous SiO₂/largely crystalline HfO₂ with an oxide layer of Ho, at 10.9×10¹⁴ cations/cm²", "family": "thinner and thicker dipole layers between amorphous silica and largely crystalline hafnia", "design": {"dopant": "Ho", "codopant": null, "share": 50, "cations": 12}, "added_cations_1e14_per_cm2": {"Ho": 10.88}, "method": "Learned potentials made this structure. NEP89 quenched the two films, and PET-MAD relaxed them, and then, with every mass set to 25 u, melted the middle of the stack at 5000 K, held it at 3200 K for 4.5 ps, cooled it to 1400 K in 9 ps and then to 100 K, and relaxed it. r²SCAN in our DFT code at 500 eV (PAW, Γ point, dipole correction) then relaxed it for up to 12 steps, towards 0.12 eV/Å. Atoms tagged 0 stayed where the potentials put them, and those tagged 2 moved as one body. The undoped stacks' and crystalline oxides' values were calculated beforehand in our DFT code, with the same PAW files. A threshold shift is the vacuum step of a blank, which is the same stack with a layer of HfO₂, less this stack's. The learned potential is poor for open 4f shells, so it melted Y in place of Ho, and only the DFT relaxation tells the two apart. There Ho is trivalent, with its 4f electrons held in the core, so their levels are left out of the gap. The blank's layer has as many cations as this one. What HSE06 adds to the blank is taken from a blank with eight. No cell was tested for whether bonds still join the silica to the hafnia.", "check_against_measurements": "At this dose the method failed its check. With La, Al and Y, mean shifts from the blank were 0.37 V off, where predicting no shift gives 0.29, though the three came out in the measured order. From the stack with no layer, which wasn't the check's zero, they were 0.20 V off. The measured values were interpolated or scaled from other doses, and the other elements and quantities are unchecked at this one. No measured shift was compared for Ho.", "limits": "There is no silicon channel, gate metal or fixed charge, and the layer was put at the interface by hand. The potentials have no explicit long-range electrostatics. PET-MAD's energies favour large dipoles more than r²SCAN's do, so it probably exaggerates differences between layers. The slab's free faces can set its gap. The melt's height is fixed by an assumed volume for each oxide, which the added thickness mostly repeats.", "note": "This is one small glass. Its step scatters from glass to glass by 0.6 to 1.2 V, depending on the layer, so only the mean of many is a prediction. A state's shares are as our DFT code divides it among the atoms, and another division would give other shares.", "caution": "Some of these results are doubtful; see the notes after them.", "zero_of_the_shifts": "The blank only adds HfO₂ to HfO₂, which should shift nothing, yet its vacuum step lies 0.41 ± 0.05 V from that of the stack with no layer, for an unknown cause. So the zero of these shifts is unsure by about that much, and those from the blank were mostly more negative than the measured ones.", "threshold_shift_of_all_cells_V": {"mean": -0.715, "standard_error": 0.075, "cells": 128, "mean_from_the_stack_with_no_layer": -0.305}, "r2SCAN": {"vacuum_step_hafnia_less_silica_eV": 0.444, "slab_gap_eV": 3.234, "highest_filled_state_shares": {"Si": 0.0, "O": 0.94, "Hf": 0.06, "Ho": 0.0}, "lowest_empty_state_shares": {"Si": 0.23, "O": 0.71, "Hf": 0.0, "Ho": 0.05}, "threshold_shift_V": -2.59, "largest_force_left_eV_per_angstrom": 0.066, "dopants": {"Ho": {"effective_coordination_number": 5.11, "oxygen_bond_angstrom": 2.254, "share_of_its_oxygens_on_Si": 0.37, "share_of_its_oxygens_on_Hf": 0.63}}, "Si_O_Si_bridges": 42, "oxygens_on_one_Si": 12, "O_O_bonds": 0}, "structure_from_the_learned_potentials": {"cell_angstrom": [10.5, 10.5, 31.0], "elements": "Si O O Si O O Si O O O O O O O O O O O Si Si O Si O O O O Si Si O O Si O O Si Si O Si O Si Si O O O O Si Si O O O O O O O Si Si O O O Si Si Si O O Si O O O Si O O O Si O Hf Hf O Hf O O O Hf O O Hf O O O O O O Hf Hf Hf O O O O Hf O Hf Hf O O Hf Hf O O Hf O Hf Hf O Hf O Hf O Hf O O O O O Hf O O Hf O O O Hf O O O O O O O O O O O Hf O Hf O O Ho O O Ho Ho O Ho Ho Ho O O Ho O O O O O Ho Ho O Ho O O Ho O Ho O O", "tags": "110110010111001001101111011001000100010100000111100100100011011010001010111222122112212221121211222211121221122221121111221122121121211221221112111111111111111111111111111111", "positions_angstrom": [[5.401, 9.341, 11.098], [3.327, 6.872, 9.873], [6.627, 9.704, 5.616], [1.05, 1.204, 11.581], [6.581, 8.566, 10.323], [6.718, 4.893, 7.81], [4.509, 2.993, 8.523], [5.883, 2.911, 9.363], [7.6, 8.615, 7.908], [7.619, 2.246, 12.729], [4.794, 8.315, 12.206], [2.122, 0.837, 17.26], [5.556, 5.339, 5.473], [1.045, 4.351, 6.134], [4.201, 9.79, 10.085], [8.348, 3.036, 8.473], [1.243, 9.675, 5.747], [7.29, 4.699, 10.433], [1.964, 6.772, 10.773], [0.204, 8.68, 6.524], [2.445, 6.971, 12.286], [1.93, 9.901, 16.457], [6.048, 0.22, 11.66], [1.642, 5.136, 10.591], [4.457, 6.346, 7.592], [2.406, 1.376, 12.433], [4.04, 6.939, 12.716], [7.862, 9.688, 6.693], [9.864, 2.401, 6.436], [9.775, 4.651, 10.074], [4.021, 10.445, 8.633], [7.293, 3.114, 6.025], [2.915, 6.08, 5.5], [0.69, 3.931, 9.895], [3.371, 5.82, 8.655], [4.822, 3.277, 6.944], [7.117, 3.914, 9.054], [9.128, 9.361, 10.033], [1.555, 5.878, 6.389], [9.14, 1.833, 13.465], [3.652, 4.265, 9.073], [3.831, 10.454, 5.512], [1.917, 5.953, 7.97], [3.85, 1.557, 8.722], [6.113, 4.17, 6.471], [6.135, 1.456, 12.703], [8.514, 6.888, 9.738], [2.851, 3.869, 14.27], [8.697, 0.597, 14.397], [1.891, 1.73, 6.365], [5.171, 9.845, 7.651], [1.104, 2.764, 10.933], [8.015, 0.734, 7.182], [0.844, 2.901, 6.87], [8.641, 5.629, 10.741], [9.223, 9.119, 6.015], [2.683, 10.059, 7.797], [0.941, 3.118, 8.483], [0.225, 9.216, 9.74], [7.938, 8.384, 9.481], [2.395, 0.167, 6.31], [4.648, 5.514, 12.21], [0.821, 7.828, 10.401], [8.362, 2.306, 7.002], [0.98, 0.016, 10.41], [4.749, 7.971, 5.594], [0.517, 7.113, 6.132], [4.431, 6.442, 5.978], [8.493, 5.775, 12.304], [0.293, 8.938, 8.131], [10.124, 1.16, 12.33], [5.069, 9.499, 6.052], [9.75, 7.324, 21.885], [5.573, 1.954, 21.214], [8.823, 9.12, 21.431], [3.683, 9.074, 23.708], [4.8, 7.326, 23.996], [6.165, 0.323, 25.469], [2.671, 10.123, 15.027], [3.681, 5.579, 23.708], [4.798, 0.325, 23.994], [8.657, 2.217, 19.07], [7.487, 0.681, 21.085], [7.464, 9.068, 25.097], [3.683, 2.077, 23.706], [3.988, 6.981, 14.322], [8.933, 5.572, 23.708], [6.209, 2.069, 23.51], [8.608, 0.319, 25.519], [0.566, 6.507, 19.045], [6.018, 7.311, 19.403], [2.215, 9.073, 25.101], [0.473, 5.73, 21.008], [3.359, 3.826, 25.52], [2.836, 8.98, 19.728], [9.907, 3.89, 21.907], [8.608, 3.817, 25.518], [4.798, 3.827, 23.994], [8.613, 7.32, 25.525], [7.46, 2.068, 25.095], [6.033, 2.844, 17.48], [5.392, 9.107, 18.734], [7.567, 7.323, 18.15], [2.212, 2.075, 25.096], [3.812, 5.583, 21.303], [0.916, 3.825, 25.47], [8.934, 9.068, 23.708], [2.789, 8.856, 21.661], [3.588, 1.947, 20.22], [10.052, 7.32, 24.0], [10.048, 3.82, 23.995], [0.963, 9.064, 23.517], [7.463, 5.569, 25.097], [10.498, 3.164, 17.111], [7.254, 0.171, 15.679], [3.364, 7.327, 25.527], [1.989, 2.102, 21.351], [7.157, 8.46, 20.619], [4.687, 3.789, 21.902], [2.128, 0.22, 21.802], [6.211, 9.066, 23.513], [6.171, 7.32, 25.47], [3.994, 5.201, 15.579], [4.424, 7.458, 21.923], [6.166, 3.823, 25.468], [2.212, 5.575, 25.1], [9.829, 0.33, 21.956], [0.959, 2.069, 23.512], [7.35, 3.268, 21.36], [9.057, 2.041, 21.065], [6.21, 5.57, 23.512], [4.15, 6.15, 19.431], [0.961, 5.569, 23.514], [0.501, 1.905, 20.079], [9.472, 9.454, 19.575], [3.358, 0.326, 25.519], [8.932, 2.068, 23.704], [6.76, 8.645, 15.506], [0.921, 7.32, 25.475], [0.917, 0.325, 25.47], [4.839, 0.301, 21.913], [7.765, 5.128, 21.689], [6.224, 5.823, 20.79], [10.048, 0.319, 23.995], [0.43, 9.423, 16.775], [5.068, 0.435, 16.598], [3.823, 0.178, 18.754], [6.03, 5.048, 14.767], [2.063, 4.402, 21.043], [7.107, 6.378, 16.187], [2.601, 6.997, 18.277], [4.878, 6.667, 16.795], [7.206, 10.313, 19.092], [6.639, 4.54, 12.804], [0.424, 4.46, 15.531], [2.951, 8.827, 17.147], [8.991, 5.42, 20.155], [9.007, 4.371, 18.24], [2.017, 6.972, 21.394], [5.17, 2.736, 12.377], [9.353, 5.836, 16.467], [6.908, 4.579, 17.721], [8.408, 10.313, 17.267], [10.319, 1.149, 17.989], [3.111, 3.534, 12.196], [7.276, 2.131, 16.256], [9.668, 7.971, 17.96], [9.794, 3.162, 14.072], [5.696, 0.866, 14.139], [3.766, 1.556, 15.18], [4.378, 3.338, 16.476], [4.613, 8.67, 15.715], [2.229, 5.622, 16.441], [5.806, 1.617, 19.114]]}, "structure_after_r2SCAN": {"cell_angstrom": [10.5, 10.5, 31.0], "elements": "Si O O Si O O Si O O O O O O O O O O O Si Si O Si O O O O Si Si O O Si O O Si Si O Si O Si Si O O O O Si Si O O O O O O O Si Si O O O Si Si Si O O Si O O O Si O O O Si O Hf Hf O Hf O O O Hf O O Hf O O O O O O Hf Hf Hf O O O O Hf O Hf Hf O O Hf Hf O O Hf O Hf Hf O Hf O Hf O Hf O O O O O Hf O O Hf O O O Hf O O O O O O O O O O O Hf O Hf O O Ho O O Ho Ho O Ho Ho Ho O O Ho O O O O O Ho Ho O Ho O O Ho O Ho O O", "tags": "110110010111001001101111011001000100010100000111100100100011011010001010111222122112212221121211222211121221122221121111221122121121211221221112111111111111111111111111111111", "positions_angstrom": [[5.373, 9.252, 11.105], [3.311, 6.857, 9.879], [6.627, 9.704, 5.616], [1.004, 1.142, 11.566], [6.547, 8.495, 10.296], [6.718, 4.893, 7.81], [4.509, 2.993, 8.523], [5.891, 2.898, 9.339], [7.6, 8.615, 7.908], [7.585, 2.16, 12.744], [4.772, 8.194, 12.184], [2.238, 0.502, 17.189], [5.556, 5.339, 5.473], [1.045, 4.351, 6.134], [4.201, 9.764, 10.074], [8.348, 3.036, 8.473], [1.243, 9.675, 5.747], [7.27, 4.686, 10.427], [1.962, 6.721, 10.797], [0.204, 8.68, 6.524], [2.444, 6.887, 12.311], [1.994, 9.547, 16.419], [6.048, 0.107, 11.683], [1.636, 5.097, 10.584], [4.457, 6.346, 7.592], [2.342, 1.28, 12.44], [4.042, 6.81, 12.739], [7.862, 9.688, 6.693], [9.864, 2.401, 6.436], [9.76, 4.616, 10.104], [4.021, 10.445, 8.633], [7.293, 3.114, 6.025], [2.915, 6.08, 5.5], [0.679, 3.898, 9.921], [3.371, 5.82, 8.655], [4.822, 3.277, 6.944], [7.117, 3.914, 9.054], [9.114, 9.309, 10.031], [1.555, 5.878, 6.389], [9.102, 1.698, 13.451], [3.652, 4.265, 9.073], [3.831, 10.454, 5.512], [1.917, 5.953, 7.97], [3.85, 1.557, 8.722], [6.113, 4.17, 6.471], [6.105, 1.354, 12.722], [8.504, 6.844, 9.742], [2.869, 3.669, 14.287], [8.668, 0.409, 14.31], [1.891, 1.73, 6.365], [5.171, 9.845, 7.651], [1.091, 2.709, 10.929], [8.015, 0.734, 7.182], [0.844, 2.901, 6.87], [8.625, 5.598, 10.768], [9.223, 9.119, 6.015], [2.683, 10.059, 7.797], [0.941, 3.118, 8.483], [0.211, 9.165, 9.75], [7.921, 8.34, 9.486], [2.395, 0.167, 6.31], [4.633, 5.394, 12.178], [0.816, 7.78, 10.408], [8.362, 2.306, 7.002], [0.966, -0.028, 10.377], [4.749, 7.971, 5.594], [0.517, 7.113, 6.132], [4.431, 6.442, 5.978], [8.446, 5.7, 12.329], [0.293, 8.938, 8.131], [10.051, 1.09, 12.248], [5.069, 9.499, 6.052], [9.851, 6.878, 21.804], [5.715, 1.486, 21.15], [8.895, 8.687, 21.372], [3.834, 8.612, 23.626], [4.952, 6.863, 23.914], [6.317, -0.14, 25.387], [2.758, 9.76, 14.999], [3.833, 5.117, 23.626], [4.95, -0.138, 23.912], [8.789, 1.885, 19.013], [7.611, 0.247, 20.978], [7.615, 8.606, 25.015], [3.834, 1.614, 23.624], [4.045, 6.777, 14.341], [9.085, 5.109, 23.626], [6.361, 1.606, 23.428], [8.759, -0.144, 25.437], [0.669, 6.163, 19.002], [6.114, 6.888, 19.334], [2.367, 8.61, 25.019], [0.598, 5.293, 20.936], [3.51, 3.364, 25.438], [3.007, 8.56, 19.692], [10.057, 3.427, 21.821], [8.759, 3.355, 25.436], [4.949, 3.365, 23.912], [8.764, 6.858, 25.443], [7.612, 1.606, 25.013], [6.075, 2.541, 17.513], [5.489, 8.69, 18.594], [7.688, 7.011, 18.088], [2.364, 1.613, 25.014], [3.932, 5.122, 21.234], [1.068, 3.363, 25.388], [9.086, 8.606, 23.626], [2.94, 8.425, 21.625], [3.707, 1.494, 20.149], [10.203, 6.858, 23.918], [10.199, 3.358, 23.913], [1.115, 8.601, 23.435], [7.614, 5.107, 25.015], [10.594, 2.828, 17.06], [7.287, -0.09, 15.645], [3.516, 6.865, 25.445], [2.108, 1.651, 21.277], [7.219, 8.048, 20.544], [4.817, 3.335, 21.814], [2.259, -0.219, 21.739], [6.363, 8.604, 23.431], [6.322, 6.858, 25.388], [4.062, 4.92, 15.613], [4.577, 6.997, 21.835], [6.318, 3.361, 25.386], [2.364, 5.113, 25.018], [9.937, -0.128, 21.872], [1.111, 1.606, 23.43], [7.481, 2.834, 21.308], [9.187, 1.609, 20.994], [6.362, 5.108, 23.43], [4.257, 5.717, 19.368], [1.112, 5.107, 23.432], [0.626, 1.422, 19.996], [9.503, 9.008, 19.493], [3.51, -0.136, 25.437], [9.084, 1.605, 23.622], [6.837, 8.364, 15.477], [1.073, 6.857, 25.393], [1.068, -0.138, 25.388], [4.966, -0.175, 21.821], [7.89, 4.693, 21.621], [6.377, 5.374, 20.681], [10.2, -0.143, 23.913], [0.483, 9.112, 16.747], [5.114, 0.075, 16.562], [3.936, -0.233, 18.701], [6.068, 4.821, 14.724], [2.184, 3.968, 20.943], [7.207, 6.092, 16.148], [2.692, 6.679, 18.348], [5.008, 6.354, 16.797], [7.316, 9.84, 19.007], [6.6, 4.417, 12.763], [0.518, 4.193, 15.559], [2.985, 8.482, 17.154], [9.128, 4.97, 20.077], [9.057, 3.978, 18.177], [2.146, 6.546, 21.301], [5.154, 2.624, 12.323], [9.444, 5.505, 16.46], [6.97, 4.279, 17.69], [8.476, 10.093, 17.184], [10.405, 0.821, 17.918], [3.107, 3.371, 12.248], [7.277, 1.866, 16.25], [9.805, 7.547, 17.912], [9.807, 2.979, 14.095], [5.663, 0.764, 14.146], [3.764, 1.224, 15.278], [4.437, 3.045, 16.474], [4.711, 8.353, 15.814], [2.312, 5.36, 16.464], [5.938, 1.176, 19.047]]}, "notes_on_the_results": {"known_limit": "Where our DFT code holds a lanthanide's 4f shell in the core, it uses pslibrary's PAW files with an added f projector. That projector was set by agreement with VASP, so a repeat in VASP isn't wholly independent. "}, "run_times": ["melt and quench of 2 cells with the learned potential PET-MAD, 64 runs (174 atoms): 2,765 to 5,926 s each on 4 vCPUs (AMD EPYC, Intel Xeon).", "r²SCAN relaxation in our DFT code, 128 runs (174 atoms): 174 to 1,104 s each on 16 vCPUs (AMD EPYC, Intel Xeon).", "HSE06 single point in our DFT code, 4 runs (174 atoms): 585 to 1,023 s each on 16 vCPUs (AMD EPYC, Intel Xeon)."]}